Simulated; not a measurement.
{"formula": "Nb5Ir4Au", "space_group": "P4/mmm", "property": "Mössbauer parameters", "of": {"nucleus": "197Au"}, "method": {"name": "r²SCAN", "program": "dft", "known_error": "Those of linear gold(I) were 11 to 38% too small, and those of square-planar gold(III) up to 1.9 mm/s off, most of all where the measured one is near zero."}, "notes": ["Spin–orbit coupling is left out, which can move the gradients at and beside Ir and Au. In our tests it moved some heavy elements' by next to nothing, and Bi's in Bi₂Se₃ by over half.", "The line was fitted to shifts from −1.47 to +2.45 mm/s, so one outside that range may be further off."], "structure": {"cell": {"a": 2.858, "c": 19.777}, "sites": [["Nb", "1a", 0, 0, 0], ["Nb", "2g", 0, 0, 0.1958], ["Nb", "2g", 0, 0, 0.3902], ["Ir", "2h", 0.5, 0.5, 0.0972], ["Ir", "2h", 0.5, 0.5, 0.2946], ["Au", "1d", 0.5, 0.5, 0.5]], "relaxed_in": "r²SCAN", "starting_structure": "a calculated one from the Alexandria database"}, "values": {"sites": {"Au": {"isomer_shift_mm_per_s": null, "quadrupole_splitting_mm_per_s": -2.12, "Vzz_1e21_V_per_m2": -20.0, "asymmetry": 0, "Vzz_axis": "along c"}}}, "ground_state": {"method": "r²SCAN", "program": "dft", "energy_above_hull_meV_per_atom": 9, "magnetic_order": "none"}, "notes_on_the_results": {"notes": ["The parameters are for atoms at rest. Velocities are for the γ ray of 77.3 keV. The splitting has the sign of eQVzz, for the ground level's tabulated quadrupole moment Q of +547 mb (Stone, IAEA, INDC(NDS)-0833, 2021).", "At Au the isomer shift comes out as +3.80 mm/s.", "By Löwdin's projections in the DFT code, Au's d orbitals hold 9.55 electrons, and dxy + dx²−y² − (dxz + dyz)/2 − dz² is +0.05, with z along the axis of Vzz. These counts move charge from anions to cations, so they compare only between sites with like neighbours, and to about 0.03 electron. A positive imbalance makes Vzz more positive, but uneven p orbitals, which aren't counted, often outweigh it.", "The isomer shift is against a source in Pt, from the density at the nucleus by a straight line that is fitted to the measured shifts of 12 sites. It misses those by nearly a fifth of their range, so the shift isn't given as a value."]}, "run_times": {"this_property": ["r²SCAN single point with electric field gradients (10 atoms, 2,352 k-points): 2.0 min on 4 vCPUs (Intel Xeon).", "r²SCAN single point with electric field gradients on a coarser k-mesh as a check (10 atoms, 1,156 k-points): 47 s on 4 vCPUs (Intel Xeon).", "r²SCAN single point (10 atoms, 576 k-points): 31 s on 4 vCPUs (AMD EPYC).", "Together these used 13 vCPU-minutes."]}}